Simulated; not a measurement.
{"formula": "Al2B12H12", "space_group": "Fm-3", "property": "electric field gradients and quadrupole couplings", "method": {"name": "r²SCAN", "program": "dft", "known_error": "In our tests on 74 crystals, 83 quadrupole couplings of various elements lay typically 10% from the measured ones, and within 25% four times in five, though small ones can be far off."}, "notes": ["The gradients are for atoms at rest. Vzz is the tensor's principal value of largest size. A coupling is the size of eQVzz/h, for the isotope's tabulated quadrupole moment Q (Stone, IAEA, INDC(NDS)-0833, 2021).", "Our tests had no ²H.", "The remaining notes are on the crystal's structure and ground state.", "In a crystal of molecules, the gap in r²SCAN was typically 35 to 45% narrower than by G₀W₀ in our tests."], "structure": {"cell": {"a": 10.459}, "sites": [["Al", "8c", 0.25, 0.25, 0.25], ["B", "48h", 0, 0.0842, 0.1376], ["H", "48h", 0, 0.1427, 0.2364]], "relaxed_in": "r²SCAN", "starting_structure": "a guess, made by putting other elements into another crystal's structure, and relaxing or resizing it with learned potentials"}, "values": {"sites": {"Al": {"Vzz_1e21_V_per_m2": 0.0}, "B": {"Vzz_1e21_V_per_m2": -0.75, "asymmetry": 0.15, "Vzz_axis": "towards a neighbouring H", "isotope": "11B", "quadrupole_coupling_size_MHz": 0.733, "highest_NQR_line_MHz": 0.368}, "H": {"Vzz_1e21_V_per_m2": 1.94, "asymmetry": 0.04, "isotope": "2H", "quadrupole_coupling_size_MHz": 0.134, "highest_NQR_line_MHz": 0.102}}}, "ground_state": {"method": "r²SCAN", "program": "dft", "energy_above_hull_meV_per_atom": 59, "magnetic_order": "none"}, "notes_on_the_results": {"notes": ["Among the atoms of B, Vzz lies along 6 different directions.", "By Löwdin's projections, B's p orbital along the axis of Vzz holds 0.94 electrons, and the two across it 0.75 each on average. These counts move charge from anions to cations, so they compare only between sites with like neighbours, and to about 0.03 electron. In our tests an imbalance of under 0.2 electron followed the gradient poorly."]}, "run_times": {"this_property": ["r²SCAN single point with electric field gradients (26 atoms, 5×5×5 k-mesh): 7 s on 4 vCPUs (Intel Xeon).", "r²SCAN single point (26 atoms, 5×5×5 k-mesh): 11 s on 4 vCPUs (Intel Xeon).", "Together these used 72 vCPU-seconds."]}}